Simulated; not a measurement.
{"formula": "Cd", "space_group": "P6_3/mmc", "property": "the elastic constants, and the bulk, shear and Young's moduli", "method": {"name": "small strains, starting from the crystal as relaxed in revPBE+D3", "program": "our DFT code", "run_in": "revPBE+D3", "as_run": ["Our DFT code strained the relaxed crystal, in revPBE+D3."], "by_quantity": ["bulk modulus: revPBE+D3, Hill's mean"], "in_general": "The cell is strained slightly along each independent direction, its atoms are relaxed, and the elastic constants are read from the stresses, in the ground state's own method and magnetic order. The moduli are Hill's means for a dense polycrystal at 0 K. They say how a perfect crystal gives at first, and nothing of when it yields or breaks. Our DFT code, VASP or ABINIT gives the forces and stresses, and our own scripts fit the constants to them. Outside our DFT code they also relax the atoms, and they correct VASP's stress for its cutoff."}, "notes": ["Our DFT code strained the relaxed crystal, in revPBE+D3."], "structure": {"cell": {"a": 2.987, "c": 5.386}, "sites": [["Cd", "2c", "1/3", "2/3", 0.25]], "relaxed_in": "revPBE+D3", "starting_structure": "a measured one from the Crystallography Open Database"}, "values": {"bulk_modulus_in_GPa": 58, "shear_modulus_in_GPa": 23, "Young's_modulus_in_GPa": 62}, "notes_on_the_results": {"notes": ["Elastic constants in GPa (atoms relaxed under strains of about 2%, x along a and y in the plane of a and b): C₁₁ = 109, C₁₂ = 47.0, C₁₃ = 42.3, C₃₃ = 62.5, C₄₄ = 19.9.", "A polycrystal, by Hill's mean: bulk modulus 57.8 GPa, shear modulus 23.3 GPa, Young's modulus 61.5 GPa, Poisson's ratio 0.32."]}, "run_times": {"this_calculation": ["Our DFT code, revPBE+D3 relaxation in a fixed cell for the elastic constants, 2 runs (2 atoms, 10,935 k-points, 1 step): 3 to 4 s each on 4 vCPUs (AMD EPYC).", "Our DFT code, revPBE+D3 relaxation in a fixed cell for the elastic constants, 2 runs (2 atoms, 10,935 k-points): 13 s (3 steps) and 16 s (4 steps) on 16 vCPUs (AMD EPYC).", "Together these used 8.2 vCPU-minutes."]}}